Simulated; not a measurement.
{"formula": "MgAu3Al2", "space_group": "P4/mmm", "property": "Bader charges", "method": {"name": "r²SCAN, with Bader's analysis of the density", "program": "our DFT code", "known_error": "In our tests on over 100 crystals, our DFT code's and VASP's mean charges of an element differed by 0.01 e in the median, and by about 0.3 e at most, in perchlorates, where our DFT code's match a calculation with all the electrons."}, "notes": ["Sites are numbered by element in the order of the structure's list, and are given only where an element's atoms differ by 0.05 e or more.", "A Bader charge is not an oxidation state: in a salt it's usually smaller, and in an alloy it also counts how the atoms share the space.", "Our own script averages the atoms' charges, and gives any maximum of the density on a bond between two like atoms of a non-metal or metalloid to those atoms.", "Electrons between the atoms, as in an electride, count as an atom's unless the density has a maximum there.", "The values leave out spin–orbit coupling."], "caution": "The crystal's structure or ground state is in some doubt; see the notes after the results.", "structure": {"cell": {"a": 3.216, "c": 9.607}, "sites": [["Mg", "1a", 0, 0, 0], ["Au", "1d", 0.5, 0.5, 0.5], ["Au", "2h", 0.5, 0.5, 0.1818], ["Al", "2g", 0, 0, 0.335]], "relaxed_in": "r²SCAN", "starting_structure": "a calculated one from the Alexandria database"}, "values": {"mean_charges_e": {"Mg": 1.63, "Au": -1.77, "Al": 1.84}, "charges_of_unlike_sites_e": {"Au1": -1.72, "Au2": -1.79}, "mean_basin_volumes_Å3": {"Mg": 5.7, "Au": 26.5, "Al": 7.1}}, "ground_state": {"method": "r²SCAN", "program": "our DFT code", "energy_above_hull_meV_per_atom": 96, "magnetic_order": "none"}, "notes_on_the_results": {"notes": ["The remaining notes are on the crystal's structure and ground state.", "Another structure of this formula, one built by analogy with a form of SrAu₃Al₂, in space group Pnma, lies 11 meV per atom below the crystal."]}, "run_times": {"this_property": ["Our DFT code, r²SCAN single point with Bader charges (6 atoms, 864 k-points): 13 s on 4 vCPUs (AMD EPYC)."]}}